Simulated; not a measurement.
{"formula": "SrMg2Cd4", "space_group": "I4/mmm", "property": "orbital make-up of the electronic states", "method": {"name": "r²SCAN, with Löwdin's projections of the states", "program": "our DFT code", "known_error": "In our tests on 61 crystals, our DFT code and VASP agreed within 0.05 eV on a centre and 1 point on a share nine times in ten, but another choice of orbitals often changes a share by 10 to 60% of itself, and typically moves a centre by 0.1 eV, or by 0.3 for an early metal's d and 0.7 for a metal's p."}, "notes": ["Our DFT code projects the states on free atoms' orbitals, made orthogonal by Löwdin's method, and our own script averages over energy, so counts and shares are approximate.", "A shell's centre is the mean energy of the middle 80% of its filled states, over all its element's atoms, and its marks are the means around their 10% and 90% points. Its count includes its share of the bonds, so a formally empty shell has one too.", "In our tests against measurement (in arXiv:1505.05245 and arXiv:2007.11150), r²SCAN put the d states of Zn and Cd 1.6 to 3.2 eV too high.", "Energies are from the Fermi level, and states are counted down to −17 eV. A shell may have gaps between its marks, so its centre is a mean and needn't be a level. Weight in a distant band can pull a mark far out, and the centre too.", "Densities of states are of both spins, and are converged to about 5%, except beside narrow peaks and in dips. Those at the Fermi level are averaged over about 0.1 eV, so beside a steep edge they take in its tail.", "The empty d shell of Sr is projected on for the shares, and not for the counts.", "The d shell of Sr is wide enough to take in part of the neighbours' states, so its weight at the Fermi level can be too high."], "caution": "Some of these results are doubtful; see the notes after them.", "values": {"filled_shells": {"Cd 4d": {"electrons_per_atom": 10.0, "centre_eV": -9.27, "lower_mark_eV": -9.7, "upper_mark_eV": -8.8}}, "states_at_the_fermi_level_per_eV_per_atom": 0.27, "mean_states_per_eV_per_atom_in_ranges_from_the_fermi_level": {"−1.5 to 0 eV": 0.39, "−0.3 to 0 eV": 0.32, "0 to 0.3 eV": 0.26, "0 to 1.5 eV": 0.38}, "shares_at_the_fermi_level_percent": {"Sr 4d": 23, "Cd 4d": 1, "the rest": 77}, "states_at_the_fermi_level_per_eV_per_atom_of_its_element": {"Sr 4d": 0.42, "Cd 4d": 0.004}}, "structure": {"cell": {"a": 7.544, "c": 5.876}, "sites": [["Sr", "2a", 0, 0, 0], ["Mg", "4d", 0, 0.5, 0.25], ["Cd", "8h", 0.3088, 0.3088, 0]], "relaxed_in": "r²SCAN", "starting_structure": "a calculated one from the Open Quantum Materials Database"}, "ground_state": {"method": "r²SCAN", "program": "our DFT code", "energy_above_hull_meV_per_atom": 0, "magnetic_order": "none"}, "notes_on_the_results": {"notes": ["Within 1.5 eV of the Fermi level the density of states, per eV and atom and averaged over about 0.1 eV, is highest (0.55) at +1.20 eV. Within 1.5 eV of the Fermi level it is lowest (0.25) at +0.35 eV.", "The rest of the states lies in shells that aren't named, such as most elements' outer s, or in no orbital, as between the atoms. At the Fermi level it is so large that the named shells are a poor description. Most metals' empty p shells aren't projected on, so their neighbours' counts and shares take in part of that weight."]}, "run_times": {"this_property": ["Our DFT code, r²SCAN single point with density of states, 2 runs (7 atoms, 8×8×8 k-mesh, 14×14×14 k-mesh for the density of states): 16 to 18 s each on 16 vCPUs (Intel Xeon).", "Of these, the runs added for the analysis of the shells (methods run: r²SCAN) used 4.3 vCPU-minutes.", "Of these, the runs added for the analysis of the Fermi level (methods run: r²SCAN) used 4.8 vCPU-minutes.", "A calculation may also rest on runs that weren't added for it."]}}